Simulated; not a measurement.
{"formula": "K2PCl5", "space_group": "I4mm", "property": "spin–orbit splittings at the band edges", "method": {"name": "r²SCAN with spin–orbit coupling", "program": "dft", "known_error": "In our tests on 11 semiconductors with no atom heavier than tellurium, r²SCAN's split-off energies were typically 5% under the measured ones (in Carrier and Wei, arXiv:cond-mat/0403409), while its gaps are usually too narrow, and its spin splittings have had only one test against measurement (Sakano et al., arXiv:1205.3005)."}, "notes": ["The bands, and so the gap, were made self-consistent with spin–orbit coupling, with no atom moved.", "Coordinates of k are in the reciprocal axes of the conventional cell.", "The remaining notes are on the crystal's structure and ground state.", "The gap of a halide in r²SCAN+rVV10 is typically 25 to 35% too narrow, by our tests."], "values": {"r²SCAN_gap_without_the_coupling_eV": 3.13, "r²SCAN_gap_with_the_coupling_eV": 3.13, "valence_top_at": "near k = (0.5, 0.5, 0.33)", "conduction_bottom_at": "zone-boundary point k = (0.5, 0, 0.5)", "valence_spin_splitting_meV": 0, "conduction_spin_splitting_meV": 0, "conduction_spin_splitting_coefficient_α_eV_Å": "under 0.05"}, "structure": {"cell": {"a": 7.176, "c": 8.381}, "sites": [["K", "4b", 0, 0.5, 0], ["P", "2a", 0, 0, 0.2482], ["Cl", "2a", 0, 0, 0.0023], ["Cl", "8c", 0.2382, 0.2382, 0.25]], "relaxed_in": "r²SCAN+rVV10", "starting_structure": "a calculated one from the Alexandria database"}, "ground_state": {"method": "r²SCAN+rVV10", "program": "dft", "energy_above_hull_meV_per_atom": 55, "magnetic_order": "none"}, "notes_on_the_results": {"notes": ["Without the coupling, neither edge is a threefold level that lies clear of the other bands, so no split-off energy is given.", "Spins at the valence edge: the band's two branches lie within 1 meV of each other. The edge is a valley away from the k-points at which time reversal makes them meet, so it has no linear coefficient.", "Spins at the conduction edge: the band's two branches lie within 1 meV of each other. Near the zone-boundary point k = (0.5, 0, 0.5) they have no splitting that is linear in k, or one with a coefficient under 0.05 eV Å. The fit gives about 0.010, which is too small to be resolved here."]}, "run_times": {"this_property": ["r²SCAN single point, 2 runs (8 atoms): 6 s (75 k-points) and 9 s (192 k-points) on 4 vCPUs (Intel Xeon).", "r²SCAN single point with band energies, 2 runs (8 atoms, 75 k-points): 10 s (bands at 9 k-points) and 14 s (bands at 38 k-points) on 4 vCPUs (Intel Xeon).", "r²SCAN+SOC single point with band energies (8 atoms, 75 k-points, with a search for the band edges over many further k-points): 21 s on 16 vCPUs (Intel Xeon).", "Together these used 8.2 vCPU-minutes."]}}